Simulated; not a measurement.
{"formula": "Mg11Pt4In9", "space_group": "Cmmm", "property": "Bader charges", "method": {"name": "r²SCAN, with Bader's analysis of the density", "program": "our DFT code", "known_error": "In our tests on over 100 crystals, our DFT code's and VASP's mean charges of an element differed by 0.01 e in the median, and by about 0.3 e at most, in perchlorates, where our DFT code's match a calculation with all the electrons."}, "notes": ["Sites are numbered by element in the order of the structure's list, and are given only where an element's atoms differ by 0.05 e or more.", "A Bader charge is not an oxidation state: in a salt it's usually smaller, and in an alloy it also counts how the atoms share the space.", "Our own script averages the atoms' charges, and gives any maximum of the density on a bond between two like atoms of a non-metal or metalloid to those atoms.", "Electrons between the atoms, as in an electride, count as an atom's unless the density has a maximum there.", "The values leave out spin–orbit coupling."], "values": {"mean_charges_e": {"Mg": 1.55, "Pt": -2.19, "In": -0.92}, "charges_of_unlike_sites_e": {"Mg1": 1.5, "Mg2": 1.6, "Mg3": 1.47, "Mg4": 1.6, "Mg5": 1.55, "In1": -0.08, "In2": -1.0, "In3": -1.05}, "mean_basin_volumes_Å3": {"Mg": 6.7, "Pt": 31.7, "In": 32.3}}, "structure": {"cell": {"a": 13.75, "b": 20.485, "c": 3.489}, "sites": [["Mg", "2a", 0, 0, 0], ["Mg", "4g", 0.3134, 0, 0], ["Mg", "4i", 0, 0.1574, 0], ["Mg", "4i", 0, 0.3741, 0], ["Mg", "8p", 0.2461, 0.1709, 0], ["Pt", "8q", 0.1497, 0.3996, 0.5], ["In", "2c", 0.5, 0, 0.5], ["In", "8q", 0.1091, 0.2609, 0.5], ["In", "8q", 0.1457, 0.0742, 0.5]], "relaxed_in": "r²SCAN", "starting_structure": "a calculated one from the Alexandria database"}, "ground_state": {"method": "r²SCAN", "program": "our DFT code", "energy_above_hull_meV_per_atom": 48, "magnetic_order": "none"}, "run_times": {"this_property": ["Our DFT code, r²SCAN single point with Bader charges (24 atoms, 192 k-points): 23 s on 16 vCPUs (AMD EPYC)."]}}